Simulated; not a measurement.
{"title": "A matched pair for the selective deposition of Ru: RuO₄, with BuCCH as the inhibitor, on Ru(0001) and on SiO₂", "precursor": "RuO₄ [ruthenium tetroxide]", "inhibitor": "BuCCH [1-hexyne]", "co-reactant": "H₂ [hydrogen]", "series": ["Selective deposition: RuO₄ [ruthenium tetroxide], after each inhibitor, on two surfaces. The first is bare Ru(0001), and the second is amorphous SiO₂ with 4.1 OH per nm²"], "method": "Plane-wave PAW DFT, on periodic slabs. Learned potentials quenched any glass and proposed the poses and paths, and r²SCAN+rVV10 refined the lowest, so it gives the structures, bond lengths and charges. The other functionals' energies are single points on those structures, with hybrids only where the slab has a gap. A lower pose or path may exist, and only a few sorts of first reaction were searched. On a layer those were up to three sorts at what is left of the surface, and one attack on the inhibitor.", "known_errors": "Such calculations failed our test of whether they predict a measured selectivity. A kinetic rule, which we fixed beforehand, turned their energies into a call of growth on one surface, on the other, or with no selectivity. It was right for 22 of 50 published cases (44%), where always saying “no selectivity” is right for 25. Of the 25 selective cases it got 6 and had 3 backwards, and it called 9 of the other 25 selective. Where all the functionals agreed it was right for 19 of 38. On 24 further cases it got 11, as does that same guess. This tests the slabs, the energies and that rule together, and says nothing of any one energy's accuracy. The simpler comparisons of rates that are given here weren't tested themselves, and neither they nor the methods' agreement should be read as a forecast of whether or where a film grows. Each surface is one small, ideal patch, which is taken to stay as it is. A rate is that of the most reactive site that was found, however scarce, so a face with few such sites can seem as reactive as one with many. Steps, grain boundaries, dirt, later reactions, the precursor's decomposition in the gas and the growth of nuclei are left out, so a ratio of first steps' rates isn't a film's selectivity. This method's transition states missed our check against measurements: r²SCAN+rVV10 put 18 of 19, mostly of small molecules on silicon and metals, lower against the gas than experiments do, and was off by 0.38 eV on average (76% of their mean size, or 3.7 decades in a rate at 250 °C), and rev-vdW-DF2 by 0.30 eV (59%). A second check judged r²SCAN+rVV10's mean errors by pass marks that we fixed beforehand. Its measurements are mostly of small molecules, and its desorptions mostly of weakly bound ones, near 200 K. The 55 free-energy barriers to desorption from metals were 22% off, mostly too high, which passes, but is no better than guessing one value for all (rev-vdW-DF2 was 30% off, mostly too low, and misses). Without Au and Ag r²SCAN+rVV10's error is 32%, which would miss. The 31 on bare oxides and graphite were 18% off, which passes (rev-vdW-DF2 was 29% off, and misses). The 20 prefactors of desorption were 1.5 decades off, mostly too high, which only just passes, but is no better than guessing one value for all. The 16 free-energy barriers to a first reaction on metals were 26% off, mostly too low, which misses (rev-vdW-DF2 was 26% off, mostly too low, and misses). The 14 free-energy barriers to a layer's decomposition on metals were 51% off, mostly too high, which misses, and is no better than guessing one value for all (rev-vdW-DF2 was 50% off, and misses). The worst was four times too high, in a perfect layer that left its fragments no free site, and 3 more layers gave no value. The 10 chances that a precursor reacts at a collision were 4.2 decades off, too high in 8, which misses, and is no better than guessing one value for all (rev-vdW-DF2 was 4.0 decades off, too high in 8, and misses). About half of those references are our estimates from the dose that saturates a face, whereas the calculation is for its best site. The 12 chances that H₂ or CH₄ reacts at a collision with a metal were 1.6 decades off, too high in 12, which passes (rev-vdW-DF2 was 1.0 decades off, too high in 10, and passes). The 43 full layers' densities were 27% off, which misses. On metals the outcome was right for 42 of 43 molecules that react on heating, and 18 of 27 that leave whole, which misses. Another 5 of its slowest cases hadn't ended. No rate was checked for a precursor of Mo, Ru or Hf, on a native oxide, or for any precursor on a layer. The SiO₂ slab isn't in its lowest form. The values here count from the slab as it was prepared, unless they say otherwise.", "definitions": "Energies are electronic ones, in eV, with no zero-point term. A binding energy, a top and a reaction energy count from the surface and the molecule apart, and are negative where they lie lower. A reaction's top is its highest saddle, or what stands in for one, and its products may lie higher still. Its barrier is that top above the whole molecule's bound state, as it's given. No barrier was searched between that state and the gas or a path's start, so the desorption barrier is taken as the binding's size. A reaction's values are those of the site where its path was followed, and its product may lie lower at another. A table of the fastest reaction's rates takes each method's own fastest at each temperature. But on a layer each reaction's way in from the gas was followed too, and gives the top where it's the harder step. A layer's loss counts from the intact layer, with any co-reactant apart. It's that of one of the better-held molecules, so a weaker one may go sooner, and the last ones later. A method that has no value for it is given r²SCAN+rVV10's in the fates. Those and the uptakes are a freshly dosed layer's, before any co-reactant. A star marks what is bound to the surface, and ·H a molecule or ligand that has taken up a hydrogen.", "rates": {"about": "Rates are by transition-state theory, from each named method's energies on r²SCAN+rVV10's structures, with a value for each temperature. The spread is the range of the methods' logarithms. rev-vdW-DF2 and optB88-vdW are close kin, so their agreement shows little. Gases are ideal, with their translation, rigid rotation, symmetry number and spin. Calculated vibrations are r²SCAN+rVV10's harmonic ones, of the whole molecule and of the surface's light atoms that it engages. A small imaginary one counts as real, and any under 50 cm⁻¹ is raised to that. Vibrations from the clean face are r²SCAN+rVV10's harmonic ones for the same sort of state without the inhibitor, so they leave out any entropy that crowding takes. Estimated vibrations come from a rule of ours, which turns a gas's rigid motions into soft vibrations and is fitted to calculated ones, so their prefactors are only typical ones. On 919 calculated states, most of them outside that fit, it misses the free energy's thermal part by 12% on average (about 13-fold in a rate at 280 °C), and by far more with bulky ligands, so it's shifted to match a like calculated state where there is one. Every site is taken to cover 0.2 nm², to match the calculated one, to ignore its neighbours and to trap each molecule that strikes it while it's empty. Desorption follows from that by detailed balance. “At once” marks a constant over kT/h, about 10¹³ s⁻¹, where this theory fails and no spread is given. A reaction's rate is how fast an unreacted site is converted for good, if that were its only reaction. A product can fall back until its by-product leaves, or until a further step uses it up, which is assumed to take a second. Only the time that a site spends unreacted is counted, unless a reaction's note says otherwise, so a rate can exceed that step's. A layer's group that leaves as a molecule counts as lost only once it's in the gas. An H atom that splits off an arriving molecule on a metal is assumed not to return. The rate includes the wait for a molecule, so it can't exceed the collisions, and methods that all reach that limit may still differ on the barrier. Tunnelling, other conformers and a weakly bound molecule's free gliding are left out, so the spread isn't the whole error. These are single steps on an ideal face, and not rates of growth.", "celsius": [150, 250, 350], "pressures_Pa": {"precursor": 10, "inhibitor": 100, "co-reactant": 100}}, "surfaces": {"Ru(0001)": {"is": "bare Ru(0001)", "work_function_eV": {"r²SCAN+rVV10": 5.15}}, "SiO₂": {"is": "amorphous SiO₂ with 4.1 OH per nm²", "note": "This is one patch of 1.5 nm² of one glass, whose sites differ from each other and from other patches'. It has strained small rings, and hollows about 5 Å deep.", "slab's_band_edges_from_the_vacuum_eV": {"r²SCAN+rVV10": {"highest_filled": -8.15, "lowest_empty": -1.93}, "HSE06-D3(BJ)": {"highest_filled": -9.09, "lowest_empty": -1.75}}}}, "precursor_on_the_clean_surfaces": {"Ru(0001)": {"cell": "1.01 nm², 64 atoms before the gas, 3×3 k-points and 540 eV", "doubts": ["Some of these results are doubtful; see the notes after them."], "whole_molecule": {"held_by": "9 bonds between its O and the face's Ru and 1 bond between its Ru and the face's Ru", "shortest_distances_Å": {"its O to the face's Ru": 2.13, "its Ru to the face's Ru": 2.78}, "its_most_stretched_bond": "Ru–O, by 17%", "bader_charge_of_the_bound_molecule_e": -1.9, "binding_energy_eV": {"r²SCAN+rVV10": -4.76, "rev-vdW-DF2": -4.09, "optB88-vdW": -4.15, "spread": "0.67 eV (14%)"}, "vibrations": "calculated", "desorption": {"log10_prefactor_per_second_at_250_C": 16.8, "log10_rate_constant_per_second": {"r²SCAN+rVV10": [-39.2, -28.5, -21.2], "rev-vdW-DF2": [-31.1, -21.9, -15.7], "optB88-vdW": [-31.9, -22.5, -16.2], "spread": [8.1, 6.6, 5.5]}}}, "fastest_reaction_by_r²SCAN+rVV10_at_250_C": {"equation": "RuO₄ → RuO₃* + O*", "doubts": ["Some of these results are doubtful; see the notes after them."], "sort": "scission of its Ru–O bond", "lengths_at_its_top_Å": {"Ru–O, parting": 2.31}, "bader_charge_of_the_gas's_atoms_at_its_end_e": -2.4, "reaction_energy_eV": {"r²SCAN+rVV10": -5.64, "rev-vdW-DF2": -4.83, "optB88-vdW": -4.86, "spread": "0.81 eV (14%)"}, "vibrations": "calculated", "notes_on_the_results": {"doubts": ["One of its bonds parts where no saddle was located, so its saddle is that of another stage.", "Its reaction energy is that of a lower form of the product, to which no way was calculated."]}}, "notes_on_the_results": {"doubts": ["The search for poses also met a reacted state (RuO₄ → RuO₂* + O* + O*) at about -6.7 eV in r²SCAN+rVV10, below the bound molecule and every product on the surface that is given. No path to it is given, so the molecule may be held more firmly than these values and rates suggest.", "One of its paths starts from a minimum at about -5.3 eV in r²SCAN+rVV10, which lies below the bound molecule but wasn't counted as whole. A molecule that settles there is held more firmly, and may face higher barriers, than is given."]}}, "SiO₂": {"whole_molecule": {"held_by": "no bond or hydrogen bond, going by distances", "shortest_distances_Å": {"its Ru to the face's O": 3.24}, "bader_charge_of_the_bound_molecule_e": -0.02, "binding_energy_eV": {"r²SCAN+rVV10": -0.64, "rev-vdW-DF2": -0.49, "optB88-vdW": -0.7, "HSE06-D3(BJ)": -0.7, "ωB97M-V": -0.62, "spread": "0.21 eV (33%)"}, "vibrations": "calculated", "desorption": {"log10_prefactor_per_second_at_250_C": 15.2, "log10_rate_constant_per_second": {"r²SCAN+rVV10": [8.9, 10.1, 10.9], "rev-vdW-DF2": [10.6, 11.5, 12.1], "optB88-vdW": [8.2, 9.5, 10.4], "HSE06-D3(BJ)": [8.2, 9.6, 10.5], "ωB97M-V": [9.1, 10.3, 11.1], "spread": [2.4, 2.0, 1.7]}}}, "fastest_reaction_by_r²SCAN+rVV10_at_250_C": {"equation": "O–H* + RuO₄ → O–RuO₃(OH)*", "doubts": ["Some of these results are doubtful; see the notes after them."], "sort": "addition of the face's O–H to its oxo ligand", "lengths_at_its_top_Å": {"O–H, parting": 1.39, "H–O, forming": 1.07, "Ru–O, forming": 2.22}, "bader_charge_of_the_gas's_atoms_at_its_end_e": -0.1, "reaction_energy_eV": {"r²SCAN+rVV10": 0.51, "rev-vdW-DF2": 0.62, "optB88-vdW": 0.41, "HSE06-D3(BJ)": 0.64, "ωB97M-V": 0.67, "spread": "0.26 eV (51%)"}, "vibrations": "calculated", "log10_prefactor_per_second_at_250_C": 11.0, "notes_on_the_results": {"doubts": ["By r²SCAN+rVV10 at 250 °C its product mostly falls back, so its rate rests on the assumed further step, and would be higher if that is quicker."]}}}}, "inhibitor_on_the_clean_surfaces": {"Ru(0001)": {"cell": "1.01 nm², 64 atoms before the gas, 3×3 k-points and 510 eV", "whole_molecule": {"held_by": "6 bonds between its C and the face's Ru", "shortest_distances_Å": {"its C to the face's Ru": 2.13}, "its_most_stretched_bond": "C–C, by 19%", "bader_charge_of_the_bound_molecule_e": -0.67, "binding_energy_eV": {"r²SCAN+rVV10": -3.71, "rev-vdW-DF2": -3.35, "optB88-vdW": -3.19, "spread": "0.52 eV (14%)"}, "vibrations": "calculated", "desorption": {"log10_prefactor_per_second_at_250_C": 19.0, "log10_rate_constant_per_second": {"r²SCAN+rVV10": [-25.0, -16.6, -10.9], "rev-vdW-DF2": [-20.8, -13.1, -8.0], "optB88-vdW": [-18.8, -11.6, -6.7], "spread": [6.2, 5.0, 4.2]}}}, "fastest_reaction_by_r²SCAN+rVV10_at_250_C": {"equation": "BuCCH → C₆H₉* + H*, by C–H scission", "doubts": ["Some of these results are doubtful; see the notes after them."], "sort": "scission of its C–H bond", "lengths_at_its_top_Å": {"C–H, parting": 1.57}, "bader_charge_of_the_gas's_atoms_at_its_end_e": -1.05, "vibrations": "calculated", "log10_prefactor_per_second_at_250_C": 13.3, "notes_on_the_results": {"doubts": ["By r²SCAN+rVV10 at 250 °C its H could return within a second, so its rate holds only if that H is carried off."]}}}, "SiO₂": {"whole_molecule": {"held_by": "no bond or hydrogen bond, going by distances", "shortest_distances_Å": {"its C to the face's H": 2.22}, "bader_charge_of_the_bound_molecule_e": 0.07, "binding_energy_eV": {"r²SCAN+rVV10": -0.96, "rev-vdW-DF2": -0.89, "optB88-vdW": -1.14, "HSE06-D3(BJ)": -1.02, "ωB97M-V": -0.97, "spread": "0.25 eV (26%)"}, "vibrations": "calculated", "desorption": {"log10_prefactor_per_second_at_250_C": 17.2, "log10_rate_constant_per_second": {"r²SCAN+rVV10": [7.2, 9.1, 10.4], "rev-vdW-DF2": [8.0, 9.8, 11.0], "optB88-vdW": [5.0, 7.3, 8.9], "HSE06-D3(BJ)": [6.4, 8.5, 9.9], "ωB97M-V": [7.0, 9.0, 10.3], "spread": [3.0, 2.5, 2.1]}}}, "fastest_reaction_by_r²SCAN+rVV10_at_250_C": {"equation": "O–H* + BuCCH → O–(BuCCH·H)*", "doubts": ["Some of these results are doubtful; see the notes after them."], "sort": "addition of the face's O–H across its C≡C bond", "lengths_at_its_top_Å": {"O–H, parting": 1.58, "H–C, forming": 1.16, "C–O, forming": 2.35}, "bader_charge_of_the_gas's_atoms_at_its_end_e": 0.61, "vibrations": "calculated", "log10_prefactor_per_second_at_250_C": 11.5, "notes_on_the_results": {"doubts": ["Its reaction energy is that of a lower form of the product, to which no way was calculated."]}}, "other_reactions": [{"equation": "BuCCH → C₆H₉* + H*, by C–H scission, opening one of the face's Si–O bonds", "doubts": ["Some of these results are doubtful; see the notes after them."], "notes_on_the_results": {"doubts": ["A stretch of its way has no located saddle, and a higher one may lie there.", "Its reaction energy is that of a lower form of the product, to which no way was calculated."]}}, {"equation": "BuCCH → C₆H₁₀(HO)*, with what it took from the face in brackets", "doubts": ["Some of these results are doubtful; see the notes after them."], "notes_on_the_results": {"doubts": ["Its reaction energy is that of a lower form of the product, to which no way was calculated."]}}]}}, "inhibitor_layers": {"Ru(0001)": {"form": "a layer of C₆H₉ from BuCCH, held by C–Ru bonds (BuCCH → C₆H₉* + ½ H₂)", "molecules_in_the_cell": 10, "molecules_per_nm2": 6.3, "height_Å": 7.8, "bonds_to_the_face": {"C–Ru": {"for_each_molecule": 5.0, "mean_Å": 2.12}}, "share_of_the_face_hidden_from_above": 1.0, "widest_opening_from_above_Å": 0.1, "widest_opening_with_one_missing_Å": 1.7, "energy_of_adding_the_first_eV": {"r²SCAN+rVV10": -3.19, "rev-vdW-DF2": -2.88, "optB88-vdW": -2.74, "spread": "0.45 eV (14%)"}, "loss_by_H₂": {"equation": "C₆H₉* + H₂ → BuCCH + H*", "doubts": ["Some of these results are doubtful; see the notes after them."], "reaction_energy_with_the_by_product_in_the_gas_eV": {"r²SCAN+rVV10": 1.53, "rev-vdW-DF2": 1.33, "optB88-vdW": 1.45, "spread": "0.20 eV (13%)"}, "vibrations": "calculated", "log10_rate_per_molecule_per_second": {"r²SCAN+rVV10": [-11.5, -8.6, -6.5], "rev-vdW-DF2": [-12.2, -9.1, -7.0], "optB88-vdW": [-12.8, -9.6, -7.4], "spread": [1.3, 1.0, 0.9]}, "notes_on_the_results": {"doubts": ["A stretch of its way has no located saddle, and a higher one may lie there.", "The layer is crowded, in that its weakest molecule gains 1.3 eV less than a lone one in r²SCAN+rVV10. Any one molecule's loss can relieve that, so a fast loss may only thin the layer."]}}}, "SiO₂": {"form": "a layer of C₆H₁₁ from BuCCH, held by C–O bonds, in place of some of the face's H (BuCCH + H* → C₆H₁₁*)", "molecules_in_the_cell": 5, "molecules_per_nm2": 3.4, "height_Å": 4.6, "bonds_to_the_face": {"C–O": {"for_each_molecule": 1.0, "mean_Å": 1.38}}, "share_of_the_face_hidden_from_above": 0.9, "widest_opening_from_above_Å": 2.2, "widest_opening_with_one_missing_Å": 3.0, "face's_protons_left_in_the_cell": {"O–H": 1}, "energy_of_adding_the_first_eV": {"r²SCAN+rVV10": -1.94, "rev-vdW-DF2": -1.84, "optB88-vdW": -2.04, "HSE06-D3(BJ)": -2.02, "ωB97M-V": -1.85, "spread": "0.20 eV (10%)"}, "notes_on_the_results": {"doubts": ["By r²SCAN+rVV10 this form wouldn't be taken up in 100 s at 100 Pa and then stay for a second, between 100 and 300 °C, so the layer may not form."]}}}, "precursor_on_a_full_layer": {"Ru(0001)": {"cell": "1.57 nm², with 250 atoms in the slab and its layer, 2×2 k-points and a cutoff of 540 eV", "doubts": ["Some of these results are doubtful; see the notes after them."], "whole_molecule": {"held_by": "the charge that it has traded with the surface, with no bond or hydrogen bond, going by distances", "shortest_distances_Å": {"its Ru to an inhibitor's H": 3.04}, "height_of_its_Ru_above_the_undisturbed_layer's_highest_heavy_atom_Å": 2.5, "bader_charge_of_the_bound_molecule_e": -0.43, "binding_energy_eV": {"r²SCAN+rVV10": -0.82, "rev-vdW-DF2": -0.7, "optB88-vdW": -0.88, "spread": "0.18 eV (22%)"}, "vibrations": "estimated", "desorption": {"log10_prefactor_per_second_at_250_C": 15.4, "log10_rate_constant_per_second": {"r²SCAN+rVV10": [6.9, 8.6, 9.6], "rev-vdW-DF2": [8.4, 9.7, 10.6], "optB88-vdW": [6.3, 8.1, 9.2], "spread": [2.1, 1.6, 1.4]}}}, "fastest_reaction_by_r²SCAN+rVV10_at_250_C": {"equation": "[C₆H₈]H* + RuO₄ → [C₆H₈]ORuO₂(OH)*, where the inhibitor's group is in square brackets", "doubts": ["Some of these results are doubtful; see the notes after them."], "sort": "an attack at a C–H bond of the inhibitor's, whose carbon is bonded to C", "lengths_at_its_top_Å": {"C–H, parting": 1.49, "H–O, forming": 1.1, "C–O, forming": 2.27}, "vibrations": "estimated", "log10_prefactor_per_second_at_250_C": 10.9, "notes_on_the_results": {"doubts": ["Its saddle wasn't followed down to the reactants and the products."]}}, "notes_on_the_results": {"doubts": ["The bound precursor is partly or wholly an ion, with no bond to the face or the layer. Such ions repel, so this binding holds only for about one to a cell, and doesn't show that they would fill the sites. No hybrid checked that transfer of charge, which semilocal functionals tend to overstate."]}}, "SiO₂": "It wasn't calculated, since this layer isn't shown to stay at any of these temperatures, by any of the methods."}, "precursor_on_a_layer_with_one_molecule_missing": {"Ru(0001)": {"cell": "1.57 nm², with 235 atoms in the slab and its layer, 2×2 k-points and a cutoff of 540 eV", "doubts": ["Some of these results are doubtful; see the notes after them."], "whole_molecule": {"held_by": "the charge that it has traded with the surface, with no bond or hydrogen bond, going by distances", "shortest_distances_Å": {"its Ru to an inhibitor's H": 3.14}, "height_of_its_Ru_above_the_undisturbed_layer's_highest_heavy_atom_Å": 1.9, "bader_charge_of_the_bound_molecule_e": -0.43, "binding_energy_eV": {"r²SCAN+rVV10": -0.84, "rev-vdW-DF2": -0.7, "optB88-vdW": -0.87, "spread": "0.17 eV (20%)"}, "vibrations": "estimated", "desorption": {"log10_prefactor_per_second_at_250_C": 15.4, "log10_rate_constant_per_second": {"r²SCAN+rVV10": [6.8, 8.4, 9.5], "rev-vdW-DF2": [8.4, 9.7, 10.6], "optB88-vdW": [6.3, 8.1, 9.2], "spread": [2.1, 1.6, 1.4]}}}, "notes_on_the_results": {"doubts": ["The whole precursor binds more strongly once it has entered between the inhibitors, which is listed as a reaction.", "The bound precursor is partly or wholly an ion, with no bond to the face or the layer. Such ions repel, so this binding holds only for about one to a cell, and doesn't show that they would fill the sites. No hybrid checked that transfer of charge, which semilocal functionals tend to overstate."]}}, "SiO₂": "It wasn't calculated, since this layer isn't shown to stay at any of these temperatures, by any of the methods."}, "comparison": {"about": "These are calculated steps on ideal slabs, and no forecast of whether or where a film grows, even where the methods agree. A rule that we built on such steps called 22 of 50 published cases of selective deposition rightly (44%), where always saying “no selectivity” gets 25. What follows comes from the same states as the rates above. The precursor's uptake is how often an empty site gains it for at least a second. Where the bound molecule stays that long, every collision is assumed to count, less any that a calculated saddle before that state turns back. Otherwise it's the collisions times the chance of its likeliest reaction that leaves its central atom there. It has a range where a product can fall back or carry that atom off, or where the whole molecule, if it ignored its neighbours, would fill most sites but leaves within a second, as the further step that uses that state up takes a second or no time. Where r²SCAN+rVV10 has a by-product leave within that second, its calculated exit is the further step, and gives no range. By our own criterion the inhibitor stays where a lone molecule takes the layer's form within 100 s at 100 Pa, and then can't return to the gas within a second. A form that loses an H to a metal, or an acidic one to a bare metallic nitride's N or a metal's adsorbed O (whose hop to the metal is assumed), stays instead unless it's over 0.2 eV uphill in free energy, with that H adsorbed or gone as H₂ at 0.1 Pa, and always where we lack the H's energy. The layer is then taken to be complete, unless heat removes one of its molecules, or takes one over the top of a scission on a metal (other than a β hydrogen's), within a second, which may only thin it, and the precursor then has no rate. Nor has it where a form that wouldn't last crosses such a top, or loses one of two fragments other than H, sooner than it returns to the gas. Otherwise, where no form stays the surface is taken to be clean, though a few molecules may still break there, and where only another form does, whose layer wasn't calculated, the precursor has no rate. A layer is full by our own cut-off on what a further molecule gains, and a missing molecule's site is as it was before the inhibitor came. Further bonds, cross-links and reactions of a molecule's leftover ligands are left out, and only a few sorts of loss were searched. A form that has given off a by-product is assumed not to return, though on a hydroxylated oxide it might, by taking a neighbouring OH's proton.", "the_inhibitor's_fate": {"Ru(0001)": {"note": "These leave out its decomposition, which has no calculated rate.", "r²SCAN+rVV10": ["stays unless it decomposes", "stays unless it decomposes", "stays unless it decomposes"], "rev-vdW-DF2": ["stays unless it decomposes", "stays unless it decomposes", "stays unless it decomposes"], "optB88-vdW": ["stays unless it decomposes", "stays unless it decomposes", "stays unless it decomposes"]}, "SiO₂": {"r²SCAN+rVV10": ["reacts too slowly to stay", "reacts too slowly to stay", "reacts too slowly to stay"], "rev-vdW-DF2": ["reacts too slowly to stay", "reacts too slowly to stay", "reacts too slowly to stay"], "optB88-vdW": ["reacts too slowly to stay", "reacts too slowly to stay", "reacts too slowly to stay"], "HSE06-D3(BJ)": ["reacts too slowly to stay", "reacts too slowly to stay", "reacts too slowly to stay"], "ωB97M-V": ["reacts too slowly to stay", "reacts too slowly to stay", "reacts too slowly to stay"]}}, "log10_of_the_precursor's_uptake_on_Ru(0001)_over_that_on_SiO₂": {"without the inhibitor": {"r²SCAN+rVV10": ["11.3 to 23.4", "10.0 to 22.0", "9.1 to 21.1"], "rev-vdW-DF2": ["12.2 to 24.7", "10.7 to 23.1", "9.6 to 21.9"], "optB88-vdW": ["10.1 to 22.2", "9.0 to 21.1", "8.2 to 20.3"], "spread": [2.5, 2.0, 1.6]}}, "at_250_C": {"the inhibitor": "By r²SCAN+rVV10, on Ru(0001) the inhibitor stays unless it decomposes, and on SiO₂ it reacts too slowly to stay. On Ru(0001) no rate is given for the layer's loss by heat. The film's own surface is like Ru(0001), so in this model further doses of the inhibitor would fare on the film as they do there.", "without the inhibitor": "By r²SCAN+rVV10, on Ru(0001) the precursor binds by 4.8 eV and stays, and is assumed to be taken up at every collision, which is an upper limit, as any barrier on its way in is left out. On SiO₂ the precursor is taken up by reacting (O–H* + RuO₄ → O–RuO₃(OH)*), at under 10^-10 s⁻¹, or at about 10^-6 s⁻¹ if that product, which can fall back, is used up at once. Its calculated uptake is at least tenfold faster on Ru(0001) by all 3 methods."}}, "run_times": {"about": "Measured hours of all the calculations that this pair draws on, most of which other records share. A card is a GPU.", "programs": ["dft", "dft", "PET-MAD-S 1.6.0", "dft-python", "simple-dftd3 1.7"], "r²SCAN+rVV10": {"core_hours": 2311.84}, "rev-vdW-DF2": {"core_hours": 342.51}, "optB88-vdW": {"core_hours": 355.62}, "HSE06-D3(BJ)": {"core_hours": 14.71, "card_hours": 0.06}, "ωB97M-V": {"core_hours": 41.96, "card_hours": 0.12}, "searches, and other runs": {"core_hours": 624.25, "card_hours": 0.25}}}